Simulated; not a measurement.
{"formula": "RbSrErBr6", "space_group": "P-31c", "property": "refractive index and optical absorption", "method": {"name": "r²SCAN+rVV10 by independent particles, moved to HSE06's gap, without excitons, local fields, phonons or spin–orbit coupling", "program": "our DFT code", "known_error": "We have no test with 4f electrons held in the core, and in our tests on 54 other crystals with direct gaps over 1.2 eV, it missed the refractive index measured below the gap by 3% on average."}, "notes": ["The 4f electrons of Er are held in the core, so every transition from or to them is missing, and the real crystal can absorb light below these onsets.", "The onsets rest on HSE06's gap, which is too narrow in such halides, and leave out excitons, which lower a real edge and so take back part of that error. In our tests on five, that gap lay from 1.5 eV under the measured edge of absorption to 0.3 above it.", "The remaining notes are on the crystal's structure and ground state.", "Er is calculated as trivalent, with its 4f electrons held in the core, so their moment and levels are left out. Its PAW file is pslibrary's, regenerated with an added f projector that was set by agreement with VASP.", "The gap in r²SCAN+rVV10 is usually too narrow, but the 4f levels that are left out, above all Pr's and Tb's, can really lie inside a wide gap, and make the real one narrower still."], "values": {"refractive_index_at_long_wavelengths": 1.71, "electronic_permittivity": 2.92, "refractive_index_at_589_nm": 1.74, "refractive_index_at_589_nm_by_polarisation": {"across c": 1.74, "along c": 1.73}, "birefringence_at_long_wavelengths": 0.012, "birefringence_at_589_nm": 0.012, "abbe_number": 33, "onset_of_direct_absorption_at_1_per_μm_eV": 6.0, "onset_above_band_gap_eV": 0.02, "onset_of_direct_absorption_at_10_per_μm_eV": 6.06, "direct_absorption_at_589_nm_per_μm": 0, "efficiency_of_an_ideal_solar_cell_0.5_μm_thick_by_direct_absorption_percent": 0.0}, "structure": {"cell": {"a": 7.61, "c": 13.783}, "sites": [["Rb", "2b", 0, 0, 0], ["Sr", "2c", "1/3", "2/3", 0.25], ["Er", "2d", "2/3", "1/3", 0.25], ["Br", "12i", 0.0264, 0.3857, 0.6322]], "relaxed_in": "r²SCAN+rVV10", "starting_structure": "a calculated one from the Alexandria database"}, "ground_state": {"method": "r²SCAN+rVV10", "program": "our DFT code", "energy_above_hull_meV_per_atom": 33, "magnetic_order_without_4f_moments": "none"}, "notes_on_the_results": {"notes": ["Every transition is moved up by 0.72 eV, which makes the least direct gap 5.98 eV, as in HSE06. That is also its band gap, to within 0.02 eV.", "The transition across r²SCAN+rVV10's least direct gap, at M, is forbidden or nearly so: its Kane energy 2|p|²/m is under 0.01 eV. The first transition at that point whose mean Kane energy is 1 eV or more lies 0.32 eV higher. But absorption is strong just above that gap, so the transition across the least direct gap doesn't describe the edge.", "The polarisations' onsets lie close together: their spread, from where one reaches 1 per μm to where all do, is 0.02 eV.", "Up to 13 eV, the mean ε₂, smoothed by 0.1 eV, has peaks of 5.0 at 6.5 eV and 4.7 at 9.2 eV."]}, "run_times": {"this_property": ["Our DFT code, HSE06 single point with band energies (18 atoms, 12 k-points, bands at 4 k-points): 3.4 min on 16 vCPUs (Intel Xeon).", "Our DFT code, r²SCAN+rVV10 single point with independent-particle optics (18 atoms, 32 k-points, 208 bands, k·p interpolation between the k-points): 2.5 min on 4 vCPUs (Intel Xeon).", "Our DFT code, r²SCAN+rVV10 single point with independent-particle optics (18 atoms, 32 k-points, 1 k-point for the optics, 81 empty bands): 74 s on 4 vCPUs (Intel Xeon).", "Together these used 69 vCPU-minutes."]}}